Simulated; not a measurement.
{"formula": "LiCl", "space_group": "Fm-3m", "property": "relaxed structure and ground state", "method": {"name": "vdW-DF3-opt2", "program": "VASP 6.6.1", "in_general": "The crystal is relaxed with density functional theory in VASP, a plane-wave PAW code, using vdW-DF3-opt2, a nonlocal van der Waals functional, with spin. DFT starts from a learned potential's guess (PET-MAD or PET-OMat) where that lies near the starting structure, and from the starting structure too where the guess goes far. A few collinear magnetic orders are tried wherever a moment survives, and the relaxation keeps the starting symmetry unless such an order lowers it. All this is at 0 K, for perfectly ordered crystals, without zero-point energy, spin–orbit coupling or a Hubbard U. VASP gives the energies, forces and stresses, and our own optimiser moves the atoms and the cell, with the stress corrected for the finite cutoff."}, "values": {"volume_Å3_per_atom": 16.35, "density_g_per_cm3": 2.15, "formation_energy_eV_per_atom": -2.023, "band_gap_eV": 6.43, "least_direct_gap_eV": 6.43, "magnetic_order": "none"}, "structure": {"cell": {"a": 5.077}, "sites": [["Li", "4a", 0, 0, 0], ["Cl", "4b", 0.5, 0.5, 0.5]], "relaxed_in": "vdW-DF3-opt2", "starting_structure": "a measured one from the Crystallography Open Database", "before_relaxation": {"space_group": "Fm-3m", "cell": {"a": 5.143}, "sites": [["Li", "4a", 0, 0, 0], ["Cl", "4b", 0.5, 0.5, 0.5]]}}, "measured": ["Measured at an unlisted temperature: a = 5.143 Å (Physikalische Zeitschrift 24, 209, 1923; COD 1010326). Cells that old were often given in kX units, and so may be 0.2% too short. The relaxed volume is 3.8% smaller."], "notes_on_the_results": {"notes": ["Relaxed LiCl: space group Fm-3m, 2 atoms in the primitive cell, 16.35 Å³ per atom, 2.15 g/cm³", "Neighbours: Li has 6 Cl at 2.54 Å [LiCl₆ octahedron]. Cl has 6 Li at 2.54 Å. The shortest Li–Li distance is 3.59 Å.", "Formation energy: −2.023 eV per atom, from bcc Li (space group Im-3m) and Cl₂ molecules.", "Magnetism: no moments survive from a start with parallel spins.", "Band gap (vdW-DF3-opt2): 6.43 eV, direct, at Γ. The valence bands are as high at a point near k = (0.17, 0.17, 0), to within 0.01 eV. Here k is in the reciprocal axes of the conventional cell."]}, "run_times": {"this_calculation": ["VASP, vdW-DF3-opt2 single point, 2 runs (2 atoms): 6 s (9×9×9 k-mesh) and 9 s (5×5×5 k-mesh, spin-polarised, light settings) on 16 vCPUs.", "The learned potential PET-OMat, finite-difference Hessian to precondition DFT's relaxation (2 atoms): 9 s on 4 vCPUs (AMD EPYC).", "VASP, vdW-DF3-opt2 relaxation (2 atoms, 5×5×5 k-mesh, 3 steps): 12 s on 16 vCPUs (AMD EPYC).", "VASP, vdW-DF3-opt2 single point with band energies (2 atoms, 7×7×7 k-mesh, bands at 81 k-points): 15 s on 16 vCPUs (AMD EPYC).", "Together these used 12 vCPU-minutes."]}}